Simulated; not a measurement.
{"subject": "Segregation of F to the coincidence interface of Mo(110) with N-terminated wurtzite AlN(000-1)", "series": ["Guests at the coincidence interface of Mo(110) with N-terminated wurtzite AlN(000-1), in which the guest changes", "F at the interfaces of Mo (bcc), in which the other material or the faces that meet changes"], "method": "Plane-wave PAW r²SCAN, at a cutoff of 570 eV, with no spin–orbit coupling, zero-point energy or entropy. The periodic cell has 152 sites and one guest for every 0.84 nm² of the interface, 8.2 Å from its images. Its size is fixed, and its second interface, whose atoms are held, is 13.3 Å away across the Mo. The learned potential PET-MAD proposed forms at the interface from 72 starts. r²SCAN relaxed 9 of those forms, mostly the likeliest to be lowest. The perfect crystal, in a cell of 128 sites, was searched likewise. The starts had the guest both on sites and in holes, and an atom that it replaces goes to the perfect crystal. A guest beside a vacancy wasn't tried, and a large one may lie lower there. Nor was it tried on the sites of the AlN or inside that, where it may lie lower. Relaxations ran to 0.015 eV/Å, looser than the program's default, on 5 k-points with a Gaussian smearing of 0.25 eV. Each energy is a single point on 30 k-points, at a smearing of 0.15 eV, with a search for lower electronic states, extrapolated to no smearing. In those the program solves a few k-points and interpolates to the rest, which isn't its default, and the search's trials take a coarser mesh. The other cells' meshes are about as dense. The other methods are such single points on r²SCAN's lowest structures, scaled to their own volume of Mo: PBEsol (510 eV, lengths × 0.9932) and RPBE (510 eV, lengths × 1.008). Neighbours are an element's atoms up to 1.25 times as far as its nearest. A segregation energy is a form's energy less that of the guest's lowest form in the perfect crystal, so a negative one means that the interface binds it. Whether the guest would dissolve or precipitate isn't tested.", "known_errors": "In our tests on 6 cases at interfaces, twice the area moved the lowest segregation energy by 0.04 eV on average (8% of the mean size, and at most 0.11 eV), and the change in the work of separation by 0.07 eV on average (8% of the mean size, and at most 0.18 eV). Harder searches on other potentials found a form over 0.05 eV lower, in the bulk or at the interface, in none of 20 random cases, and on the faces in 4 of 20. None of those tests had a compound wire or SiO2. ", "lab_check": "Too few measurements could be compared to pass or fail our segregation energies at interfaces. Against the only one, a loosely measured enthalpy at Al's interface with Al₂O₃, r²SCAN bound the guest too weakly, by 57% of the measured size.", "clean_interface": {"method": "r²SCAN", "surface_cells_of_wire_and_partner": [6, 5], "angle_between_their_shortest_lattice_vectors_deg": 19.5, "wire_strain_percent": 0, "partner_principal_strains_percent": [1.4, -0.6], "wire_thickness_A": 13.3, "partner_thickness_A": 10.4, "wire_atoms_in_a_full_layer": 12, "wire_atoms_added_at_the_interface": 0, "wires_outer_layers": [{"atoms": 12, "spacing_from_the_partners_first_layer_A": 2.01}], "pairs_across_the_interface": {"Mo-Al": {"shortest_A": 2.73, "within_3.3_A": {"pairs_per_nm2": 21.4, "mean_A": 2.97}}, "Mo-N": {"shortest_A": 2.14, "within_2.7_A": {"pairs_per_nm2": 21.4, "mean_A": 2.39}}}, "work_of_separation_J_m2": 4.03, "work_of_parting_one_layer_within_the_wire_J_m2": 5.54, "found_by": "learned potentials' searches over translations and the number of the wire's atoms, with the lowest forms relaxed in r²SCAN. The orientation and termination were chosen, and the interface was kept sharp."}, "in_the_perfect_crystal": [{"form": "in place of Mo", "r²SCAN": {"site_without_the_guest": {"neighbours": "14 Mo at a mean 2.91 Å", "Voronoi_volume_A3": 15.6}, "guest_off_that_site_A": 1.08, "guest_to_neighbours_A": {"Mo": [2.16, 2.32, 2.32, 2.33, 2.33]}, "guest_Voronoi_volume_A3": 14.8, "largest_move_of_the_host_A": 0.09, "guest_Bader_charge_e": -0.79}}, {"form": "interstitial", "r²SCAN": {"nearest_site_of_the_clean_cell_A": 1.76, "guest_to_neighbours_A": {"Mo": [2.03, 2.03, 2.03, 2.03]}, "guest_Voronoi_volume_A3": 11.0, "largest_move_of_the_host_A": 0.28, "guest_Bader_charge_e": -0.82, "above_the_lowest_eV": 0.34}}], "at_the_interface": [{"form": "in place of Mo, 0.9 Å from the plane", "such_places_per_nm2": 2.37, "r²SCAN": {"site_without_the_guest": {"neighbours": "2 N at a mean 2.47 Å, 9 Mo at a mean 2.85 Å and 1 Al at a mean 2.73 Å", "Voronoi_volume_A3": 14.8}, "guest_off_that_site_A": 1.4, "guest_to_neighbours_A": {"Mo": [2.19, 2.2, 2.29, 2.36], "N": [2.48, 2.69], "Al": [2.64]}, "guest_Voronoi_volume_A3": 14.1, "largest_move_of_the_host_A": 0.24, "guest_Bader_charge_e": -0.79, "segregation_energy_eV": -3.36}}, {"form": "in place of Mo, 0.6 Å from the plane", "such_places_per_nm2": 2.37, "r²SCAN": {"site_without_the_guest": {"neighbours": "2 N at a mean 2.50 Å, 10 Mo at a mean 2.88 Å and 2 Al at a mean 3.09 Å", "Voronoi_volume_A3": 14.8}, "guest_off_that_site_A": 0.96, "guest_to_neighbours_A": {"Al": [1.89], "Mo": [2.15, 2.29], "N": [2.4, 2.53, 2.54]}, "guest_Voronoi_volume_A3": 13.9, "largest_move_of_the_host_A": 0.33, "guest_Bader_charge_e": -0.85, "segregation_energy_eV": -3.16}}, {"form": "in place of Mo, 0.9 Å from the plane (the tightest site)", "such_places_per_nm2": 2.37, "r²SCAN": {"site_without_the_guest": {"neighbours": "2 N at a mean 2.46 Å, 10 Mo at a mean 2.87 Å and 1 Al at a mean 2.76 Å", "Voronoi_volume_A3": 14.7}, "guest_off_that_site_A": 1.16, "guest_to_neighbours_A": {"Mo": [2.14, 2.3, 2.42], "Al": [2.36], "N": [2.48, 2.75, 2.85]}, "guest_Voronoi_volume_A3": 14.0, "largest_move_of_the_host_A": 0.26, "guest_Bader_charge_e": -0.8, "segregation_energy_eV": -3.01}}, {"form": "in place of Mo, 0.9 Å from the plane", "such_places_per_nm2": 2.37, "r²SCAN": {"site_without_the_guest": {"neighbours": "2 N at a mean 2.58 Å, 10 Mo at a mean 2.89 Å and 3 Al at a mean 3.22 Å", "Voronoi_volume_A3": 15.0}, "guest_off_that_site_A": 1.18, "guest_to_neighbours_A": {"Mo": [2.19, 2.2, 2.27, 2.31], "N": [2.48, 2.72, 3.04], "Al": [2.59]}, "guest_Voronoi_volume_A3": 14.2, "largest_move_of_the_host_A": 0.36, "guest_Bader_charge_e": -0.79, "segregation_energy_eV": -2.82}}, {"form": "interstitial, 0.5 Å from the plane", "such_places_per_nm2": 2.37, "r²SCAN": {"nearest_site_of_the_clean_cell_A": 1.77, "guest_to_neighbours_A": {"Mo": [2.07, 2.1, 2.12, 2.54], "N": [2.32, 2.38, 2.75], "Al": [2.45, 2.92, 3.02]}, "guest_Voronoi_volume_A3": 10.6, "largest_move_of_the_host_A": 0.35, "guest_Bader_charge_e": -0.8, "segregation_energy_eV": -2.5}}, {"form": "interstitial, 0.3 Å from the plane", "such_places_per_nm2": 2.37, "r²SCAN": {"nearest_site_of_the_clean_cell_A": 1.72, "guest_to_neighbours_A": {"Al": [1.96], "Mo": [2.06, 2.07, 2.11], "N": [2.32, 2.33, 2.46]}, "guest_Voronoi_volume_A3": 10.1, "largest_move_of_the_host_A": 0.42, "guest_Bader_charge_e": -0.83, "segregation_energy_eV": -2.26}}, {"form": "off its site, 1.1 Å from the plane, with one Mo site (the roomiest) left empty 2.1 Å away", "such_places_per_nm2": 2.37, "r²SCAN": {"site_without_the_guest": {"neighbours": "14 Mo at a mean 2.90 Å", "Voronoi_volume_A3": 15.6}, "guest_off_that_site_A": 2.11, "guest_to_neighbours_A": {"Mo": [2.06, 2.09, 2.2, 2.35], "N": [2.57, 2.83, 3.17]}, "guest_Voronoi_volume_A3": 14.5, "largest_move_of_the_host_A": 0.43, "guest_Bader_charge_e": -0.79, "segregation_energy_eV": -0.19}}], "lowest_form": {"segregation_energy_eV": {"r²SCAN": -3.36, "PBEsol": -3.05, "RPBE": -3.13}, "agreement": "The methods agree on the sign. In r²SCAN, PBEsol and RPBE the interface binds the guest. They span 0.31 eV, or 9% of the largest."}, "cohesion": {"method": "The cell is parted between its two materials by 13 Å of vacuum, with a dipole correction, and relaxed. The change in the work of separation is the guest's energy on the faces less that in its lowest form at the interface (Rice and Wang's measure), so a positive one strengthens it and a negative one embrittles it. This is ideal brittle parting, with no plasticity, and it matters only as far as the guest gathers there. r²SCAN relaxed 8 forms on the faces, all but one from the potential. The two materials stay joined at the cell's second interface.", "lab_check": "This sort missed its lab check, of the sign of a guest's effect on adhesion. With the guest in the lowest form that counted on either face, r²SCAN (in some cases r²SCAN+rVV10) had the right sign in 12 of 13 cases where it lowers a measured adhesion, and in 6 of 11 where it raises one (3 of 11 before we found values on oxides' faces unsound, and stopped counting them). With the guest kept on the wire's face those were 9 of 13 and 9 of 11. Most of the measurements are loose, and a bare face can be far more reactive than a real one.", "doubts": ["Some of these results are doubtful; see the notes after them."], "with_the_guest_on_the_face_of_the_wire": {"form": "added, 1.5 Å beyond the outermost plane of the face of Mo", "r²SCAN": {"guest_to_neighbours_A": {"Mo": [2.13, 2.29, 2.3]}, "largest_move_of_the_host_A": 0.09, "guest_Bader_charge_e": -0.75, "change_in_work_function_eV": 0.02, "segregation_energy_eV": -5.25}, "change_in_work_of_separation_eV_per_guest": {"r²SCAN": -1.89, "PBEsol": -2.15, "RPBE": -1.95}}, "with_the_guest_on_the_face_of_the_other_material": {"form": "added, on an atom of Al that has come out through the N layer of the face of AlN", "r²SCAN": {"guest_to_neighbours_A": {"Al": [1.66]}, "largest_move_of_the_host_A": 1.01, "guest_Bader_charge_e": -0.88, "change_in_work_function_eV": 0.69}}, "notes_on_the_results": {"doubts": ["A form on the faces that relaxed about 0.4 eV lower isn't counted, since in it the guest has sunk into the other material, or displaced one of its atoms.", "A form on the AlN that relaxed about 2.1 eV lower than the one given there isn't counted, since in it the guest has sunk into the other material, or displaced one of its atoms.", "In r²SCAN, PBEsol and RPBE, on the faces, the cell without the guest is magnetic, and the guest can change its moments."]}}, "structure": {"about": "The lowest form at the interface, relaxed in r²SCAN, in Å, from the guest outwards. The interface is normal to z.", "cell": [[-2.729, 7.718, 0.0], [-10.914, 0.0, 0.0], [-1.044, -0.661, 23.784]], "atoms": "F 0.00 0.00 0.00; Mo 1.90 -1.08 -0.10; Mo 1.28 1.78 -0.07; Mo 0.13 0.30 -2.26; Mo -1.79 1.54 -0.03; N -1.35 0.59 1.99; Al -0.40 -1.03 2.40; N 1.46 -1.05 1.99; N 1.43 2.00 2.08; Al -0.37 2.05 2.58; Mo 1.00 -2.29 -2.25; Mo -2.62 0.33 -2.23; N -1.26 -2.68 1.79; Al 2.38 0.47 2.56; Mo 0.15 -3.56 -0.07; Mo -1.72 -2.23 -2.19; Mo 2.84 0.34 -2.26; Mo -0.78 2.87 -2.23; Mo -3.65 -0.94 -0.01; Al -3.08 0.50 2.63; Mo 3.79 1.60 -0.03; Mo 1.96 2.94 -2.23; N -1.26 3.63 1.88; Al 2.39 -2.56 2.55; Mo -2.55 -3.51 -0.04; Mo 2.79 -3.50 -0.03; N -0.34 -1.06 4.37; Mo -4.27 1.65 -0.01; N -3.93 -1.06 2.09; Mo 4.50 -0.98 -0.06; Mo -0.80 -0.95 -4.44; N 4.20 0.46 1.92; Al -3.05 -2.62 2.55; Mo 1.00 1.60 -4.47; Mo 3.74 -2.24 -2.29; N -0.33 2.05 4.47; Al 2.37 3.54 2.56; N -4.05 2.00 2.10; Mo 1.92 -0.95 -4.49; Mo -1.73 1.61 -4.46; Mo -3.51 2.92 -2.23; N 2.41 0.48 4.46; Al -1.24 0.48 5.03; N 4.26 -2.61 1.84; Al 1.46 -1.06 5.01; Al -3.09 3.54 2.57; Mo -4.45 -2.23 -2.20; N -3.06 0.48 4.52; Al 1.48 2.03 5.03; N 2.42 -2.60 4.43; Mo 0.10 -3.54 -4.47; Mo -3.54 -0.95 -4.47; Al -1.23 -2.59 5.04; Mo -5.36 0.33 -2.24; Al 5.18 -1.06 2.59; N -3.04 -2.63 4.44; Mo 3.75 1.63 -4.46; N 2.41 3.59 4.45; Mo -2.62 -3.51 -4.44; Al -1.24 3.58 5.06; Mo 2.83 -3.53 -4.46; N -3.04 3.58 4.45; Mo -4.44 1.62 -4.46; Mo 4.65 -0.95 -4.46; Al -3.97 -1.08 5.06; Mo 5.61 -3.44 -0.08; Al 4.21 0.48 5.06; Al -5.83 2.02 2.57; Mo 0.09 0.33 -6.69; Al -3.98 2.03 5.05; N 5.13 -1.06 4.46; N -1.23 0.48 6.93; Al 4.21 -2.60 5.07; Mo 0.99 -2.24 -6.69; N 1.48 -1.08 6.92; Mo -2.64 0.33 -6.68; Mo -6.24 2.90 -2.23; Mo 2.82 0.33 -6.69; Mo -1.73 -2.24 -6.69; Mo -0.82 2.90 -6.70; N 1.50 2.03 6.93; N -1.24 -2.60 6.94; Mo 1.91 2.91 -6.70; N -5.81 2.03 4.46; Al -0.32 -1.05 7.55; Al -0.30 2.03 7.53; N -6.74 3.56 1.86; Al 2.41 0.47 7.52; N -1.23 3.58 6.94; Mo 5.56 -3.52 -4.47; Mo 3.73 -2.24 -6.70; N -3.97 -1.08 6.95; Mo -3.56 2.91 -6.68; Al -3.04 0.48 7.51; N 4.22 0.48 6.95; N -3.97 2.04 6.94; Al 2.41 -2.61 7.56; N 4.21 -2.60 6.96; Al -3.04 -2.61 7.56; Mo 4.63 2.91 -6.70; Al 2.42 3.57 7.54; Mo 5.55 0.33 -6.69; Al -3.03 3.57 7.54; Mo -0.84 -0.97 -8.93; Mo 0.98 1.61 -8.92; Al -6.70 3.57 5.06; Mo 1.91 -0.96 -8.93; Al 5.14 -1.06 7.55; Mo -1.74 1.63 -8.90; N -0.31 -1.05 9.45; Mo 6.46 -2.24 -6.68; Mo 0.06 -3.52 -8.94; N -0.27 2.03 9.43; Mo -3.55 -0.96 -8.93; Al -5.76 2.03 7.54; N 2.43 0.46 9.40; Mo 3.72 1.63 -8.90; N -3.03 0.46 9.40; Mo -2.65 -3.51 -8.92; Mo 2.80 -3.52 -8.93; Mo 4.62 -0.97 -8.93; Mo -4.48 1.61 -8.91; N 2.44 -2.62 9.48; Al -1.24 0.52 10.06; Al 1.49 -1.08 10.07; N -6.69 3.57 6.95; N -3.02 -2.62 9.48; N 2.46 3.57 9.43; Al 1.56 2.01 10.06; Al -1.20 -2.61 10.08; N -3.00 3.57 9.43; Al -1.21 3.55 10.12; N 5.15 -1.05 9.45; Al -3.96 -1.08 10.07; Al 4.22 0.52 10.06; Al -3.90 2.01 10.06; Mo 5.52 -3.52 -8.94; Mo 0.09 0.30 -11.10; N -5.73 2.03 9.43; Al 4.25 -2.61 10.08; Mo 0.96 -2.28 -11.09; Mo -2.63 0.39 -11.08; Mo 2.83 0.39 -11.08; Mo -0.89 2.84 -11.12; Mo -1.76 -2.21 -11.21; Mo 1.83 2.90 -11.08; Mo 3.69 -2.21 -11.21; Mo -3.63 2.90 -11.08; Mo 4.57 2.84 -11.12; Mo 5.55 0.30 -11.10; Al -6.66 3.55 10.12; Mo 6.42 -2.28 -11.09"}, "run_times": ["relaxations with the learned potential PET-MAD, which propose the guest's sites, 4 runs (128 to 152 atoms): 80 to 482 s each on 16 vCPUs (AMD EPYC, Intel Xeon).", "r²SCAN relaxation, 14 runs (128 to 153 atoms): 215 to 1,637 s each on 8 vCPUs (AMD EPYC, AMD EPYC 9755, Intel Xeon).", "r²SCAN relaxation, in which at least one calculation stopped for want of memory: 594 s on 8 vCPUs (AMD EPYC).", "r²SCAN relaxation, 11 runs (129 to 153 atoms): 245 to 5,366 s each on 16 vCPUs (AMD EPYC, Intel Xeon).", "r²SCAN single point, with a search for lower electronic states, in the DFT code, 11 runs (128 to 153 atoms): 343 to 3,255 s each on 16 vCPUs (AMD EPYC, AMD EPYC 9755, Intel Xeon).", "PBEsol stresses of the perfect crystal, for its lattice, in the DFT code (1 atoms): 5 s on 16 vCPUs (AMD EPYC).", "PBEsol single point, with a search for lower electronic states, in the DFT code, 2 runs (128 atoms): 33 to 34 s each on one H200.", "RPBE stresses of the perfect crystal, for its lattice, in the DFT code (1 atoms): 4 s on 16 vCPUs (AMD EPYC).", "RPBE single point, with a search for lower electronic states, in the DFT code, 2 runs (128 atoms): 18 to 21 s each on one H200.", "PBEsol single point, with a search for lower electronic states, in the DFT code, 2 runs (152 atoms): 318 to 441 s each on 16 vCPUs (AMD EPYC, Intel Xeon).", "RPBE single point, with a search for lower electronic states, in the DFT code, 2 runs (152 atoms): 376 to 569 s each on 16 vCPUs (AMD EPYC, Intel Xeon).", "r²SCAN single point, with a search for lower electronic states, in the DFT code (152 atoms): 2,102 s on 32 vCPUs (Intel Xeon).", "r²SCAN relaxation, 3 runs (152 to 153 atoms): 36 to 83 s each on one H100.", "r²SCAN single point, with a search for lower electronic states, in the DFT code, 4 runs (152 to 153 atoms): 140 to 187 s each on one H100.", "PBEsol single point, with a search for lower electronic states, in the DFT code, 4 runs (152 to 153 atoms): 85 to 106 s each on one H100.", "RPBE single point, with a search for lower electronic states, in the DFT code, 4 runs (152 to 153 atoms): 91 to 121 s each on one H100."]}